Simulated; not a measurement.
{"material": "amorphous Hf₀.₆Zr₀.₄O₂ on SiGe₃", "family": "amorphous insulators on silicon, germanium and other cubic channels", "design": {"channel": "SiGe3", "host": "Hf", "guest": "Zr", "share": 0.4, "nitrogen": 0}, "what": "one cell of amorphous Hf₀.₆Zr₀.₄O₂", "formula": "Hf20Zr13O66", "method": "Quenched from the melt with the learned potential PET-MAD, which also gave the vibrations, and relaxed with its cell in r²SCAN (our DFT code). The gap with vibrations is from one snapshot, so its difference from the gap at rest is noisy. A gap is at Γ. It passes over one filled level for every 20 anions, and up to as many empty ones that are spread over fewer than ten atoms. The optical permittivity is from r²SCAN in VASP.", "check_against_measurements": {"summary": "This method failed its check, against internal photoemission from one group on 12 channels and photoemission from seven groups on silicon. Between channels, a change in the insulator's conduction edge over the channel's valence edge was 0.68 eV off (root mean square), where 0.5 was allowed and predicting no change gives 0.70. A change of insulator was 0.69 eV off for electrons, against 0.64, and 0.87 for holes, against 0.92. Without silica, both were about twice as far off as predicting no change. Against internal photoemission, the conduction edges of insulators other than silica lay 0.5 eV too low on silicon, on average, and 0.5 eV too high on germanium. Barriers for holes were 0.7 eV too high on average, and Al₂O₃'s and HfO₂'s on silicon 0.9 to 2.3 eV too high. Nine of the alloy channels weren't compared, SiGe among them. The channel's gap, which the barrier for electrons subtracts, is unchecked, as are the density, the permittivity and the bonds.", "properties": {}}, "caveats": ["By our own rule, a cell is partly crystallised if its cations' strongest Bragg peak is over half a perfect crystal's. Glassy ones have 0.15 to 0.4 of it, and some lie between.", "The hybrid's gaps of these glasses can miss those of real films by about 2 eV either way. Silica's is 9.9 eV against a measured 8.9 (Afanas'ev and Stesmans, 2000)."], "quench_ps": 14.4, "partly_crystallised": false, "density_g_cm3": 7.442, "optical_permittivity_zz": 4.297, "gap_ev": {"r2scan": 3.902, "hse06": 4.966, "dielectric_dependent_pbe0": 5.569, "dielectric_dependent_pbe0_with_vibrations": 5.525}, "cations": {"Hf": {"anions_around": 6.4, "median_bond_angstrom": 2.098}, "Zr": {"anions_around": 6.385, "median_bond_angstrom": 2.104}}, "largest_force_left_ev_angstrom": 0.021, "structure_from_learned_potential": {"lattice_angstrom": [[10.926, 0.0, 0.0], [0.0, 10.926, 0.0], [0.0, 0.0, 10.926]], "sites_fractional": [["O", 0.3299, 0.7829, 0.1634], ["Hf", 0.1146, 0.1332, 0.2514], ["Hf", 0.6315, 0.548, 0.0041], ["O", 0.2917, 0.1507, 0.3113], ["O", 0.7819, 0.8701, 0.725], ["O", 0.4341, 0.2534, 0.5113], ["O", 0.1403, 0.1821, 0.0698], ["Hf", 0.3717, 0.0691, 0.5746], ["O", 0.5888, 0.8236, 0.8897], ["O", 0.2513, 0.9841, 0.4564], ["Zr", 0.8597, 0.8133, 0.5521], ["O", 0.6515, 0.2478, 0.1509], ["O", 0.8878, 0.2167, 0.9988], ["O", 0.9938, 0.4887, 0.146], ["O", 0.0956, 0.6313, 0.8961], ["Hf", 0.5878, 0.8921, 0.0697], ["O", 0.1811, 0.3965, 0.957], ["O", 0.014, 0.295, 0.7817], ["Hf", 0.8167, 0.3082, 0.845], ["O", 0.5294, 0.7498, 0.6614], ["O", 0.1086, 0.5803, 0.376], ["Hf", 0.5766, 0.3268, 0.6125], ["O", 0.6381, 0.7773, 0.4255], ["O", 0.4962, 0.9727, 0.2078], ["Zr", 0.9483, 0.6218, 0.021], ["O", 0.6819, 0.3685, 0.9492], ["O", 0.0305, 0.8396, 0.5996], ["O", 0.7844, 0.6458, 0.9265], ["Zr", 0.6231, 0.397, 0.2819], ["O", 0.1594, 0.3563, 0.4544], ["Hf", 0.4904, 0.6581, 0.4941], ["Zr", 0.4244, 0.4958, 0.7911], ["O", 0.6026, 0.7031, 0.1123], ["O", 0.1825, 0.3499, 0.224], ["O", 0.4937, 0.5022, 0.6081], ["O", 0.9216, 0.3293, 0.4714], ["O", 0.21, 0.9895, 0.1672], ["Hf", 0.3394, 0.9355, 0.2944], ["O", 0.2764, 0.6745, 0.5825], ["O", 0.8822, 0.791, 0.3724], ["O", 0.5123, 0.0129, 0.6983], ["Zr", 0.4228, 0.8565, 0.8012], ["Hf", 0.263, 0.6551, 0.2896], ["O", 0.7655, 0.9715, 0.5144], ["O", 0.3619, 0.6732, 0.8579], ["Zr", 0.8662, 0.1499, 0.479], ["Hf", 0.995, 0.837, 0.2323], ["O", 0.3897, 0.2238, 0.0229], ["Zr", 0.1898, 0.5171, 0.5433], ["Zr", 0.2753, 0.0609, 0.999], ["O", 0.7537, 0.3879, 0.6888], ["Hf", 0.8338, 0.4775, 0.5448], ["O", 0.5791, 0.5737, 0.348], ["O", 0.6769, 0.1738, 0.5757], ["Zr", 0.0118, 0.4281, 0.3257], ["O", 0.7862, 0.6492, 0.6136], ["O", 0.2846, 0.8795, 0.9331], ["O", 0.4909, 0.3211, 0.7763], ["O", 0.3778, 0.7705, 0.3939], ["O", 0.9335, 0.4481, 0.924], ["Zr", 0.6397, 0.9605, 0.3669], ["Hf", 0.3216, 0.3172, 0.3759], ["O", 0.7105, 0.8789, 0.2163], ["Zr", 0.687, 0.7141, 0.7695], ["O", 0.0822, 0.7511, 0.0917], ["Hf", 0.2467, 0.7143, 0.0039], ["O", 0.0161, 0.5149, 0.6305], ["Hf", 0.1969, 0.8311, 0.5355], ["Hf", 0.0281, 0.3265, 0.0538], ["O", 0.1606, 0.0709, 0.8601], ["Hf", 0.7214, 0.686, 0.2721], ["Hf", 0.8138, 0.1278, 0.1507], ["Hf", 0.3186, 0.3869, 0.0861], ["O", 0.7534, 0.1145, 0.3274], ["O", 0.8698, 0.7161, 0.157], ["O", 0.4553, 0.4728, 0.99], ["O", 0.4676, 0.0182, 0.9557], ["Hf", 0.0872, 0.4691, 0.8049], ["O", 0.9587, 0.2585, 0.2236], ["O", 0.6983, 0.1623, 0.8325], ["Zr", 0.5745, 0.1963, 0.9827], ["O", 0.6778, 0.3865, 0.4581], ["O", 0.8565, 0.539, 0.3712], ["O", 0.7157, 0.5033, 0.1671], ["O", 0.4773, 0.0029, 0.435], ["Hf", 0.0805, 0.1384, 0.7196], ["O", 0.5929, 0.5648, 0.8217], ["O", 0.2232, 0.1659, 0.6219], ["O", 0.6933, 0.0438, 0.039], ["O", 0.442, 0.37, 0.2405], ["O", 0.3397, 0.5236, 0.4077], ["O", 0.959, 0.0091, 0.1805], ["O", 0.0175, 0.0894, 0.4066], ["Zr", 0.6967, 0.0371, 0.696], ["O", 0.2999, 0.9145, 0.6693], ["O", 0.2674, 0.5655, 0.1273], ["O", 0.9051, 0.1052, 0.6606], ["O", 0.2481, 0.4584, 0.7151], ["O", 0.1507, 0.8092, 0.3392]]}, "structure_after_r2scan": {"lattice_angstrom": [[10.618, 0.362, -0.403], [0.362, 11.215, -0.03], [-0.403, -0.03, 10.916]], "sites_fractional": [["O", 0.3268, 0.7595, 0.1706], ["Hf", 0.1361, 0.0869, 0.2788], ["Hf", 0.6252, 0.557, 0.0001], ["O", 0.2637, 0.1851, 0.374], ["O", 0.7896, 0.8549, 0.725], ["O", 0.4442, 0.2559, 0.5217], ["O", 0.1776, 0.1808, 0.1162], ["Hf", 0.3714, 0.0877, 0.5341], ["O", 0.5726, 0.8366, 0.8585], ["O", 0.2708, 0.9736, 0.4131], ["Zr", 0.8647, 0.7949, 0.5594], ["O", 0.6674, 0.2548, 0.1522], ["O", 0.9047, 0.2145, 0.0083], ["O", 0.9793, 0.4717, 0.1576], ["O", 0.0825, 0.6239, 0.9035], ["Hf", 0.6035, 0.9203, 0.0285], ["O", 0.1836, 0.3791, 0.9674], ["O", 0.0113, 0.2942, 0.7753], ["Hf", 0.8268, 0.3129, 0.8558], ["O", 0.524, 0.7447, 0.6402], ["O", 0.078, 0.5877, 0.3759], ["Hf", 0.5927, 0.3046, 0.6353], ["O", 0.5787, 0.8131, 0.3231], ["O", 0.4836, 0.9713, 0.146], ["Zr", 0.9475, 0.6076, 0.0326], ["O", 0.6914, 0.3851, 0.951], ["O", 0.0485, 0.7629, 0.5742], ["O", 0.7813, 0.6389, 0.9214], ["Zr", 0.6365, 0.384, 0.2887], ["O", 0.1577, 0.3935, 0.482], ["Hf", 0.4662, 0.6278, 0.5057], ["Zr", 0.4137, 0.487, 0.7942], ["O", 0.608, 0.7247, 0.0913], ["O", 0.1967, 0.3826, 0.2377], ["O", 0.4842, 0.4819, 0.6193], ["O", 0.9261, 0.3168, 0.4885], ["O", 0.2496, 0.9808, 0.1772], ["Hf", 0.3923, 0.8952, 0.2847], ["O", 0.2836, 0.6873, 0.6061], ["O", 0.8283, 0.7927, 0.3718], ["O", 0.5293, 0.0406, 0.6514], ["Zr", 0.3893, 0.8108, 0.777], ["Hf", 0.2244, 0.6538, 0.2804], ["O", 0.7712, 0.9607, 0.5195], ["O", 0.3297, 0.6615, 0.858], ["Zr", 0.8888, 0.1411, 0.4891], ["Hf", 0.9506, 0.8373, 0.227], ["O", 0.4043, 0.2352, 0.0446], ["Zr", 0.1508, 0.5631, 0.5577], ["Zr", 0.3129, 0.0655, 0.0246], ["O", 0.7499, 0.4026, 0.7014], ["Hf", 0.8196, 0.4664, 0.5479], ["O", 0.5853, 0.5837, 0.3793], ["O", 0.7148, 0.1727, 0.5726], ["Zr", 0.0109, 0.4143, 0.3403], ["O", 0.7704, 0.649, 0.5999], ["O", 0.3079, 0.8741, 0.9359], ["O", 0.4879, 0.3152, 0.7969], ["O", 0.3463, 0.7574, 0.4046], ["O", 0.9392, 0.4421, 0.9331], ["Zr", 0.6709, 0.9672, 0.3524], ["Hf", 0.3179, 0.3479, 0.3974], ["O", 0.7516, 0.934, 0.1796], ["Zr", 0.6841, 0.7117, 0.7622], ["O", 0.0637, 0.7517, 0.0995], ["Hf", 0.2328, 0.7247, 0.0039], ["O", 0.9934, 0.5188, 0.643], ["Hf", 0.2026, 0.8407, 0.511], ["Hf", 0.0471, 0.3123, 0.079], ["O", 0.1805, 0.085, 0.8877], ["Hf", 0.6953, 0.6764, 0.2652], ["Hf", 0.8206, 0.1209, 0.147], ["Hf", 0.3272, 0.3971, 0.1011], ["O", 0.7749, 0.1185, 0.3299], ["O", 0.8526, 0.6963, 0.1635], ["O", 0.4534, 0.4747, 0.994], ["O", 0.4833, 0.0551, 0.9298], ["Hf", 0.082, 0.4608, 0.8157], ["O", 0.9862, 0.2442, 0.248], ["O", 0.6974, 0.1899, 0.7997], ["Zr", 0.5692, 0.2169, 0.9609], ["O", 0.6654, 0.3753, 0.4735], ["O", 0.8378, 0.5093, 0.3694], ["O", 0.6776, 0.5107, 0.175], ["O", 0.4991, 0.0254, 0.3915], ["Hf", 0.1026, 0.1398, 0.7341], ["O", 0.5633, 0.5915, 0.8227], ["O", 0.2327, 0.1636, 0.6262], ["O", 0.7077, 0.0684, 0.0011], ["O", 0.4501, 0.3763, 0.2646], ["O", 0.3194, 0.5397, 0.4128], ["O", 0.9801, 0.0058, 0.1766], ["O", 0.0305, 0.0391, 0.427], ["Zr", 0.7093, 0.0347, 0.6913], ["O", 0.2933, 0.925, 0.6525], ["O", 0.248, 0.5698, 0.1152], ["O", 0.9408, 0.0736, 0.6674], ["O", 0.2349, 0.4722, 0.7188], ["O", 0.1115, 0.8071, 0.3336]]}, "run_times": ["r²SCAN and HSE06 on the channel's crystal in our DFT code (8 atoms): 227 s on 16 vCPUs (AMD EPYC).", "melt, quench and vibrations of the glass with PET-MAD, 6 runs (99 atoms): 1,323 to 3,395 s each on 4 vCPUs (AMD EPYC, Intel Xeon).", "r²SCAN relaxation of the glass in our DFT code, 6 runs (99 atoms): 97 to 280 s each on 16 vCPUs (AMD EPYC, Intel Xeon).", "levels of the glass in our DFT code, once with HSE06 and twice with dielectric-dependent PBE0, 6 runs (99 atoms): 339 to 911 s each on 16 vCPUs (AMD EPYC, Intel Xeon).", "melt and quench of the insulator on the channel with PET-MAD, 10 runs (224 atoms): 622 to 1,335 s each on 16 vCPUs (AMD EPYC, Intel Xeon).", "r²SCAN relaxation of the stack in our DFT code, 10 runs (224 atoms): 238 to 698 s each on 16 vCPUs (AMD EPYC, Intel Xeon)."]}